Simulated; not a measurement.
{"formula": "HfTi2Zn9", "space_group": "R-3m", "property": "Bader charges", "method": {"name": "r²SCAN, with Bader's analysis of the density", "program": "our DFT code", "known_error": "In our tests on over 100 crystals, our DFT code's and VASP's mean charges of an element differed by 0.01 e in the median, and by about 0.3 e at most, in perchlorates, where our DFT code's match a calculation with all the electrons."}, "notes": ["Sites are numbered by element in the order of the structure's list, and are given only where an element's atoms differ by 0.05 e or more.", "A Bader charge is not an oxidation state: in a salt it's usually smaller, and in an alloy it also counts how the atoms share the space.", "Our own script averages the atoms' charges, and gives any maximum of the density on a bond between two like atoms of a non-metal or metalloid to those atoms.", "Electrons between the atoms, as in an electride, count as an atom's unless the density has a maximum there.", "The values leave out spin–orbit coupling.", "The remaining notes are on the crystal's structure and ground state.", "r²SCAN can give a metal moments that are too large, or that the real one lacks, and can choose the wrong order."], "values": {"mean_charges_e": {"Hf": 1.41, "Ti": 1.16, "Zn": -0.41}, "charges_of_unlike_sites_e": {"Zn1": -0.51, "Zn2": -0.37, "Zn3": -0.41}, "mean_basin_volumes_Å3": {"Hf": 17.0, "Ti": 12.7, "Zn": 15.2}}, "structure": {"cell": {"a": 5.042, "c": 24.401}, "sites": [["Hf", "3a", 0, 0, 0], ["Ti", "6c", 0, 0, 0.1453], ["Zn", "3b", 0, 0, 0.5], ["Zn", "6c", 0, 0, 0.3346], ["Zn", "18h", 0.1635, 0.8365, 0.2481]], "relaxed_in": "r²SCAN", "starting_structure": "a calculated one from the Alexandria database"}, "ground_state": {"method": "r²SCAN", "program": "our DFT code", "energy_above_hull_meV_per_atom": 33, "magnetic_order": "antiferromagnetic"}, "run_times": {"this_property": ["Our DFT code, r²SCAN single point with Bader charges (24 atoms, 256 k-points, spin-polarised): 94 s on 16 vCPUs (Intel Xeon)."]}}